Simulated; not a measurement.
{"molecule": "SO2I2", "what": "The cross section and rate for the ionisation of diiododioxosulfur by electrons, with its polarisability, in the gas", "formula": "I2O2S", "about": "Each species is calculated as one molecule in vacuum, in its lowest form found. Molecules are chosen to fill series, and some have never been made.", "series": ["The ions of MO2I2, in the gas", "The ions of SO2X2, in the gas", "The ions of SOₙI2, in the gas", "The ions of SO2Iₙ, in the gas"], "method": {"structure": "The lowest form found of the neutral, a singlet, from starts that the learned potential OrbMol-v2 proposed. It was relaxed in ωB97X-D3(BJ), in PySCF.", "cross_section": "The binary-encounter-Bethe (BEB) model of Kim and Rudd (Phys. Rev. A 50, 3954), a formula with no fitted constant, on the binding and kinetic energies of Hartree–Fock orbitals from PySCF 2.15.1. Those are in def2-TZVP. The level with the largest share (92%) of the orbital that ωB97X-D3(BJ)'s ion lacks is moved to ωB97M-V's vertical ionisation energy, as is any that lies above that, and the others keep Hartree–Fock's energies, which are often too deep. The rates depend strongly on those levels, so they're rougher than the peak. It's the total over all the ions that a collision gives, but leaves out excitation followed by autoionisation. Orbitals of like energies are listed together. Atoms beyond Ne have that basis uncontracted, and SBKJC core potentials, after Huo and Kim (Chem. Phys. Lett. 319, 576). Ionisation from those cores is left out.", "on_G₀W₀'s_levels": "The same sum, on ωB97X-D3(BJ)'s orbitals in that basis, with their binding energies from PySCF's G₀W₀ (density-fitted, by analytic continuation), and with no level moved. Each estimates a band of the photoelectron spectrum, without spin–orbit coupling, though beyond about 20 eV a real band often breaks up into satellites. Levels that DFT puts deeper than 40 eV only keep DFT's energies, and are marked so. A level's make-up is Löwdin's, in the free atoms' orbitals.", "dipole_and_polarisability": "ωB97M-V without its VV10 term, in PySCF, with all electrons in x2c-TZVPPall and diffuse functions. The polarisability is the electronic part alone, from the dipole in small static fields."}, "checks_against_measurements": ["On 13 measured peak cross sections of main-group molecules (etchants, CO2 and halides of Si, Ga, Ge and Sn), BEB on Hartree–Fock's levels is off by a mean of 1.54 Å² (20.6%), and it misses the limits that were set beforehand (20% in values, 50% in their differences, and 85% of those with the right sign). Its mean signed error is -9.8%, and its largest is 3.71 Å². Its differences between related molecules are 38% off, and 10 of the 11 that are clearly not zero have the right sign. On those 13, BEB on G₀W₀'s levels is off by 22.7%, and misses the limits too. On 7 more (alcohols, oxides of nitrogen and C2H2), which are too few to judge, the two are off by 12.5% and 20.6%, or 16.1% and 19.5% with a rough value for SiMe4.", "The rates, and the cross sections away from the peak, aren't checked.", "On 240 measured photoelectron bands up to 20 eV, of 50 small closed-shell molecules with no metal (matched in order), G₀W₀ is off by a mean of 0.24 eV (1.6%) and at most 1.0 eV, which passes the limit of 3% that was set beforehand. On 58 measured first bands of closed shells, many with heavy atoms, G₀W₀ is off by a mean of 0.15 eV (1.3%) and at most 0.5 eV, which passes the limit of 3% that was set beforehand. Radicals' aren't checked.", "On 16 measured polarisabilities (of hydrides, halides, three metallocenes and OsO4), ωB97M-V is off by a mean of 0.31 Å³ (3.6%), which passes the limit of 6% that was set beforehand, as do its trends. It had no case like this one, so this counts as unchecked."], "vertical_ionisation_energy_eV": {"ωB97M-V": 10.09, "PBE0-D3(BJ)": 9.8, "r²SCAN-D4": 9.66, "B2GP-PLYP-D3(BJ)": 9.89, "CCSD(T)": 9.96}, "Hartree–Fock_orbitals_[binding_eV,kinetic_eV,electrons]": [[10.8, 14.6, 2, "moved to the ionisation energy"], [11.1, 16.7, 2], [11.4, 18.5, 2], [11.8, 35.0, 2], [12.0, 14.0, 2], [14.3, 47.7, 2], [14.6, 58.7, 2], [15.1, 56.7, 2], [18.6, 60.1, 2], [18.9, 33.8, 2], [18.9, 40.3, 2], [22.4, 39.8, 2], [25.7, 11.4, 2], [27.5, 21.2, 2], [38.0, 72.5, 2], [40.9, 54.0, 2], [560.5, 794.5, 4]], "BEB_cross_section_Å²": {"12 eV": 0.588, "15 eV": 2.59, "20 eV": 5.75, "30 eV": 10.0, "50 eV": 13.3, "70 eV": 13.9, "100 eV": 13.3, "200 eV": 10.4, "500 eV": 6.07, "1000 eV": 3.66}, "its_peak": {"eV": 70, "Å²": 13.9}, "BEB_rate_coefficient_for_Maxwellian_electrons_m³_per_s": {"kT = 2 eV": {"value": 3.8e-16, "with_the_methods'_highest_and_lowest_ionisation_energies": [3.8e-16, 4.4e-16]}, "kT = 3 eV": {"value": 3.2e-15, "with_the_methods'_highest_and_lowest_ionisation_energies": [3.2e-15, 3.5e-15]}, "kT = 5 eV": {"value": 2.1e-14, "with_the_methods'_highest_and_lowest_ionisation_energies": [2.1e-14, 2.2e-14]}, "kT = 10 eV": {"value": 1e-13, "with_the_methods'_highest_and_lowest_ionisation_energies": [1e-13, 1.1e-13]}}, "on_G₀W₀'s_levels": {"G₀W₀_levels_[binding_eV,kinetic_eV,electrons,make-up]": [[10.3, 15.2, 2, "99% I 5p"], [10.5, 19.0, 2, "92% I 5p"], [10.7, 23.9, 2, "83% I 5p"], [11.2, 37.0, 2, "54% I 5p, 39% O 2p"], [11.4, 14.7, 2, "95% I 5p"], [13.0, 50.2, 2, "68% O 2p, 24% I 5p"], [13.0, 55.6, 2, "81% O 2p"], [13.3, 56.3, 2, "88% O 2p"], [16.4, 61.7, 2, "68% O 2p"], [16.9, 43.6, 2, "49% O 2p, 25% S 3p"], [17.0, 31.0, 2, "38% S 3p, 35% O 2p"], [19.8, 39.2, 2, "35% I 5s, 21% O 2s"], [22.5, 11.4, 2, "83% I 5s"], [23.7, 20.6, 2, "55% I 5s"], [32.0, 73.3, 2, "67% O 2s, 26% S 3p"], [34.8, 51.4, 2, "50% O 2s, 32% S 3s"], [524.1, 793.8, 4, "100% O 1s", "DFT's"]], "BEB_cross_section_Å²": {"12 eV": 0.866, "15 eV": 3.19, "20 eV": 6.76, "30 eV": 11.6, "50 eV": 15.1, "70 eV": 15.6, "100 eV": 15.0, "200 eV": 11.6, "500 eV": 6.72, "1000 eV": 4.05}, "its_peak": {"eV": 68, "Å²": 15.6}, "BEB_rate_coefficient_for_Maxwellian_electrons_m³_per_s": {"kT = 2 eV": 4.8e-16, "kT = 3 eV": 3.9e-15, "kT = 5 eV": 2.4e-14, "kT = 10 eV": 1.2e-13}, "agreement": "Its first level, at 10.29 eV, is 1% below ωB97M-V's vertical ionisation energy without its spin–orbit shift. Its peak is 13% above that on Hartree–Fock's levels, and its rate at kT = 3 eV is 21% above theirs."}, "in_ωB97M-V": {"dipole_moment_D": 2.76, "mean_polarisability_Å³": 15.2}, "atoms_in_ωB97X-D3(BJ)_Å": "S 0.000 0.000 0.000; O 0.016 0.996 -1.020; O -0.736 0.171 1.209; I 2.276 -0.475 0.592; I -0.712 -2.060 -1.004", "run_times": ["ωB97X-D3(BJ) relaxations of a neutral species, with its vibrations, and its single points in four functionals and with spin–orbit coupling, and its ions at that structure, its Hartree–Fock orbitals and its dipole in small fields, in PySCF (5 atoms): 544 s on 8 vCPUs (AMD EPYC).", "ωB97X-D3(BJ) single points of a neutral and its cation, with the neutral's Hartree–Fock orbitals and G0W0 levels, in PySCF (5 atoms): 99 s on 4 vCPUs (AMD EPYC)."]}